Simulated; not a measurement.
{"formula": "MnPd6Cu2", "space_group": "C2/m", "property": "Bader charges", "method": {"name": "r²SCAN, with Bader's analysis of the density", "program": "our DFT code", "known_error": "In our tests on over 100 crystals, our DFT code's and VASP's mean charges of an element differed by 0.01 e in the median, and by about 0.3 e at most, in perchlorates, where our DFT code's match a calculation with all the electrons."}, "notes": ["Sites are numbered by element in the order of the structure's list, and are given only where an element's atoms differ by 0.05 e or more.", "A Bader charge is not an oxidation state: in a salt it's usually smaller, and in an alloy it also counts how the atoms share the space.", "Our own script averages the atoms' charges, and gives any maximum of the density on a bond between two like atoms of a non-metal or metalloid to those atoms.", "Electrons between the atoms, as in an electride, count as an atom's unless the density has a maximum there.", "The remaining notes are on the crystal's structure and ground state.", "A non-collinear magnetic order, of which none was calculated, may be lower.", "r²SCAN can give a metal moments that are too large, or that the real one lacks, and can choose the wrong order."], "structure": {"cell": {"a": 8.432, "b": 3.9, "c": 8.071, "beta": 105.78}, "sites": [["Mn", "2a", 0, 0, 0], ["Pd", "4i", 0.0018, 0, 0.325], ["Pd", "4i", 0.3329, 0, 0.4439], ["Pd", "4i", 0.3362, 0, 0.1069], ["Cu", "4i", 0.3277, 0, 0.7742]], "relaxed_in": "r²SCAN", "starting_structure": "a calculated one from the Alexandria database"}, "values": {"mean_charges_e": {"Mn": 0.94, "Pd": -0.22, "Cu": 0.2}, "charges_of_unlike_sites_e": {"Pd1": -0.21, "Pd2": -0.1, "Pd3": -0.37}, "mean_basin_volumes_Å3": {"Mn": 10.7, "Pd": 15.7, "Cu": 11.6}}, "ground_state": {"method": "r²SCAN", "program": "our DFT code", "energy_above_hull_meV_per_atom": 24, "magnetic_order": "ferromagnetic"}, "run_times": {"this_property": ["Our DFT code, r²SCAN single point with Bader charges (9 atoms, 784 k-points, spin-polarised): 64 s on 16 vCPUs (AMD EPYC)."]}}